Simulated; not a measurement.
{"formula": "Mg7Zn2Ga2", "space_group": "C2/m", "property": "electric field gradients and quadrupole couplings", "method": {"name": "r²SCAN", "program": "dft", "known_error": "In our tests on 74 crystals, 83 quadrupole couplings of various elements lay typically 10% from the measured ones, and within 25% four times in five, though small ones can be far off."}, "notes": ["The gradients are for atoms at rest. Vzz is the tensor's principal value of largest size. A coupling is the size of eQVzz/h, for the isotope's tabulated quadrupole moment Q (Stone, IAEA, INDC(NDS)-0833, 2021). A site's number counts its element's sites in the structure's order."], "caution": "Some of these results are doubtful; see the notes after them.", "values": {"sites": {"Mg1": {"Vzz_1e21_V_per_m2": -1.16, "asymmetry": 0.58, "isotope": "25Mg", "quadrupole_coupling_size_MHz": 5.6, "highest_NQR_line_MHz": 1.59}, "Mg2": {"Vzz_1e21_V_per_m2": 0.68, "asymmetry": 0.81, "isotope": "25Mg", "quadrupole_coupling_size_MHz": 3.28, "highest_NQR_line_MHz": 0.895}, "Mg3": {"Vzz_1e21_V_per_m2": 0.61, "asymmetry": 0.65, "isotope": "25Mg", "quadrupole_coupling_size_MHz": 2.93, "highest_NQR_line_MHz": 0.821}, "Zn": {"Vzz_1e21_V_per_m2": -1.04, "asymmetry": 0.92, "isotope": "67Zn", "quadrupole_coupling_size_MHz": 3.08, "highest_NQR_line_MHz": 0.824}, "Ga": {"Vzz_1e21_V_per_m2": 4.43, "asymmetry": 0.41, "Vzz_axis": "at 63° to its shortest bond (to Zn)", "isotope": "69Ga", "quadrupole_coupling_size_MHz": 18.3, "highest_NQR_line_MHz": 9.42}}}, "structure": {"cell": {"a": 7.181, "b": 8.421, "c": 7.547, "beta": 109.81}, "sites": [["Mg", "2a", 0, 0, 0], ["Mg", "4i", 0.1684, 0, 0.4337], ["Mg", "8j", 0.208, 0.3131, 0.1752], ["Zn", "4i", 0.3977, 0, 0.2027], ["Ga", "4h", 0, 0.2947, 0.5]], "relaxed_in": "r²SCAN", "starting_structure": "a calculated one from the Alexandria database"}, "ground_state": {"method": "r²SCAN", "program": "dft", "energy_above_hull_meV_per_atom": 67, "magnetic_order": "none"}, "notes_on_the_results": {"notes": ["By Löwdin's projections, Ga's p orbital along the axis of Vzz holds 1.06 electrons, and the two across it 1.17 each on average. These counts move charge from anions to cations, so they compare only between sites with like neighbours, and to about 0.03 electron. In our tests an imbalance of under 0.2 electron followed the gradient poorly.", "At Mg1, Mg2, Mg3 and Zn, a coarser mesh of k-points may change the gradient by up to a quarter, or by 0.04 × 10²¹ V/m² where it is small.", "Where the asymmetry is near 1, Vzz's sign and axis say little."]}, "run_times": {"this_property": ["r²SCAN single point with electric field gradients, 2 runs (11 atoms): 17 s (432 k-points) and 26 s (896 k-points) on 16 vCPUs (Intel Xeon).", "r²SCAN single point (11 atoms, 432 k-points): 17 s on 16 vCPUs (Intel Xeon).", "Together these used 16 vCPU-minutes."]}}